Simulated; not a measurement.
{"formula": "NiPdCl6", "space_group": "P-31c", "property": "effective masses", "method": {"name": "r²SCAN+U+rVV10 without spin–orbit coupling or phonons, as the bare bands' conductivity masses, averaged over each edge's carriers at 300 K", "program": "The DFT code and BoltzTraP2 26.3.1"}, "notes": ["A carrier's mass is the harmonic mean over directions.", "The distance to the next band is the least at one k-point, among the states within 0.1 eV of the edge.", "The moments are held in their order, which a real crystal may have lost at 300 K. Another order, even of nearly the same energy, can halve or double a heavy mass.", "These masses can depend strongly on the U, and with the same U two codes differed by a quarter in one of our tests. Real carriers in such a crystal may hop as small polarons, which are left out.", "Coordinates of k are in the reciprocal axes of the conventional cell.", "The remaining notes are on the crystal's structure and ground state.", "In our tests on five chlorides and bromides, the gap in r²SCAN with a U was up to 1.5 eV too narrow.", "r²SCAN+U+rVV10 can choose the wrong magnetic order, or give one to a crystal that really has none."], "caution": "Some of these results are doubtful; see the notes after them.", "structure": {"cell": {"a": 5.991, "c": 11.254}, "sites": [["Ni", "2a", 0, 0, 0.25], ["Pd", "2c", "1/3", "2/3", 0.25], ["Cl", "12i", 0.0218, 0.342, 0.1312]], "relaxed_in": "r²SCAN+U+rVV10 (U = 2.4 eV on Ni)", "starting_structure": "a guess, made by putting other elements into another crystal's structure, and relaxing or resizing it with learned potentials"}, "values": {"electron_mass_mₑ": 4.7, "electron_masses_by_direction_mₑ": {"in the ab plane": 5.5, "along c": 3.6}, "electron_density_of_states_mass_mₑ": 11, "effective_density_of_conduction_states_at_300_K_per_cm3": 8.7e+20, "conduction_bottom_at": "near k = (0.4, −0.2, 0.38)", "distance_to_the_next_conduction_band_of_its_spin_eV": 0.0, "hole_mass_mₑ": 6.4, "hole_masses_by_direction_mₑ": {"in the ab plane": 5.4, "along c": 10}, "hole_density_of_states_mass_mₑ": 6.9, "effective_density_of_valence_states_at_300_K_per_cm3": 4.6e+20, "valence_top_at": "near k = (0.33, 0.33, 0.44)", "distance_to_the_next_valence_band_of_its_spin_eV": 0.0}, "ground_state": {"method": "r²SCAN+U+rVV10", "program": "dft", "energy_above_hull_meV_per_atom": 0, "magnetic_order": "antiferromagnetic"}, "notes_on_the_results": {"notes": ["The conduction band comes within 0.02 eV of its bottom at a point near k = (0.38, −0.19, 0.4) too.", "The remaining notes are on the crystal's structure and ground state.", "The crystal's relaxation began in space group C2/c with 16 atoms in the primitive cell, and ended within 0.03 Å of the higher symmetry of space group P-31c."], "on_the_method": {"known_error": "We have no test on magnets or on bands as narrow as its electrons' and holes', whose masses depend strongly on the functional and the U, and whose real carriers often hop as small polarons."}}, "run_times": {"this_property": ["r²SCAN+U+rVV10 single point with band energies, 6 runs (16 atoms, 120 k-points, spin-polarised): from 30 s (bands at 2 k-points) to 2.4 min (bands at 320 k-points) on 16 vCPUs (AMD EPYC), summing to 8.7 min.", "BoltzTraP2, band interpolation and Boltzmann transport (16 atoms, 22 bands, 559 irreducible k-points): 11 s on 4 vCPUs (AMD EPYC).", "Together these used 2.3 vCPU-hours."]}}